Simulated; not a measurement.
{"film": "amorphous As₂Se₃", "guest": "Al", "charge": "+1", "method": "Plane-wave PAW DFT in our DFT code, at Γ, in fixed periodic cells with one added atom of the guest. Many starts were proposed by a learned potential, and r²SCAN found every structure here, with a cutoff of 330 eV, coarse grids and a held total spin. Energies are single points at those structures, with a free spin and the program's search for lower electronic states, in r²SCAN, r²SCAN+rVV10 and PBEsol at 570 eV, and in HSE06 and DD-PBE0 at 510 eV. (The cutoffs are smooth, and the program's warnings quote their upper ends, 10% higher.) Another method may prefer another site, spin or path than r²SCAN's. DD-PBE0 is PBE0 with 1/ε∞ of exact exchange, here 0.13. A full shell with a wide gap was tested for a magnetic state only in r²SCAN. There is no spin–orbit coupling, and no thermal or zero-point term. A cell's highest filled and lowest empty Kohn–Sham levels are given where they lie at the guest, shifted for its images, which can put them outside the gap.", "cells": "The film is modelled by 6 periodic cells, with no surface, which were chosen from 10 for a low energy and a wide gap. First a learned NEP potential quenched them from the melt at a median rate of about 0.5 K/ps under 0.3 GPa, and the learned PET-MAD-S 1.6 annealed those. r²SCAN, in an earlier build of our DFT code, then aged each by keeping whichever of over 100 local disturbances lowered it, and r²SCAN+rVV10 relaxed it to zero stress. This record uses 2 of them.", "check_against_measurements": "r²SCAN's barriers of Ag⁺ and Au⁺ are 33% and 23% under tracers' 0.89 and 1.15 eV in bulk glass (Süptitz and Willert, phys. stat. sol. (a), 1975). In the method's main check, which it missed, singly charged ions' barriers in SiO₂ and As₂Se₃ were about a quarter too low.", "known_errors": "Cells' barriers scatter by a median 21% of their mean. A missed chain leaves a barrier too high, and a missed site too low. Searched twice as hard from another seed, 11 barriers under 2.8 eV moved by a mean of 7% (37% at worst). Higher ones are usually too high: 11 moved by a mean of 12% (39% at worst), mostly downwards. The RPA, at r²SCAN's structures, differed from 113 full shells' barriers by a mean of 4%, and VASP's r²SCAN from 14 barriers by 1%. In cells four times as large, 9 barriers at charge +1 moved by a mean of 1.4%, and 3 other saddles weren't found again. Real films have rarer and deeper traps, and other defects, than a few small cells do.", "film_alone": {"atoms_in_a_cell": {"As": 42, "Se": 63}, "density_g_per_cm3": 4.47, "r²SCAN_permittivity_at_Γ_as_a_median_of_three_cells": {"static": 10.57, "optical": 7.47}, "gap_at_Γ_eV": {"r²SCAN": 1.52, "r²SCAN+rVV10": 1.5, "PBEsol": 1.23, "HSE06": 2.0, "DD-PBE0": 2.0}, "flaws_summed_over_these_cells": {"As with 4 bonds": 1, "Se with 3 bonds": 2, "Se with 1 bonds": 1}}, "definitions": "A cell's barrier is the highest top on the lowest chain of hops found that takes the guest from its lowest site to a site at least 10 Å away, and counts from the lowest site. The search, in r²SCAN, pulled the guest from the low sites in many directions, ran elastic bands between some of them, converged the saddles that mattered, and relaxed to both sides of each. The other methods were run only at the first site and r²SCAN's one or two highest tops, so they can miss their own highest. It's that atom's own barrier, with no field and no other defect. The charge is the whole cell's, and the barrier has no correction for its images. The film's strain energy is that of its atoms as they stand, with the guest taken away, over the untouched film. Its lasting change compares the last site with the first, each emptied and relaxed. Two of the film's atoms count as bonded up to 0.33 Å over their covalent radii's sum, unless both are Si, Ge, B or P and they share two or more N, O or C neighbours. A bond is listed as broken or made only if their distance also changes by over 0.5 Å, and a metal's contacts with metals, Si or Ge aren't listed.", "this_charge's_mean_energy_over_the_stablest_at_mid-gap_eV": {"r²SCAN": 0.0, "HSE06": 0.0}, "mean_barrier_eV": {"r²SCAN": 1.83, "r²SCAN+rVV10": 1.82, "PBEsol": 1.52, "HSE06": 1.89, "DD-PBE0": 1.76}, "methods_spread_percent_of_r²SCAN's": 20, "methods_agree_on_the_cells'_order": true, "rates": {"about": "log₁₀ of the rate a second of such a move, from each method's mean barrier, with an assumed prefactor of 10¹³ a second, no field, and the film and the charge unchanged. An error of 0.2 eV is 1.5 powers of ten at 400 °C.", "100 °C": {"r²SCAN": -11.7, "r²SCAN+rVV10": -11.6, "PBEsol": -7.5, "HSE06": -12.5, "DD-PBE0": -10.8, "r²SCAN's_slowest_and_fastest_cells": [-13.0, -10.3]}, "400 °C": {"r²SCAN": -0.7, "r²SCAN+rVV10": -0.6, "PBEsol": 1.6, "HSE06": -1.2, "DD-PBE0": -0.2, "r²SCAN's_slowest_and_fastest_cells": [-1.4, 0.1]}}, "by_cell": {"cell 1": {"search": "138 pulls and 5 bands met 160 sites and 20 converged saddles, in 9,486 force calls, of which the last 4,101 gained little or nothing.", "barrier_eV": {"r²SCAN": 1.93, "r²SCAN+rVV10": 1.9, "PBEsol": 1.54, "HSE06": 2.1, "DD-PBE0": 1.89, "r²SCAN in VASP 6.6.1": 1.92}, "r²SCAN": {"lowest_site": {"film's_bonds_changed": {"broken": {"As–Se": 2, "Se–Se": 1}, "made": {"As–Se": 3}}, "neighbours_Å": "Se 2.37, Se 2.37, Se 2.44, Se 2.49", "guest's_Bader_charge_e": 2.2, "cell's_moment_μB": 0, "film's_strain_energy_eV": 1.9, "atoms_within_3.6_Å_of_the_guest_xyz": "Se 2.25 0.34 -0.65; Se -0.69 -0.11 2.26; Se -0.30 -1.98 -1.38; Se -1.06 2.23 -0.38; Se 1.98 -2.13 1.84; As 2.88 -1.99 -0.42"}, "highest_top": {"distance_from_the_lowest_site_Å": 10.0, "film's_bonds_changed_since_then": {"broken": {"As–Se": 9}, "made": {"As–Se": 10}}, "neighbours_Å": "Se 2.36, Se 2.40, Se 2.44, Se 2.71, Se 2.95", "guest's_Bader_charge_e": 2.18, "cell's_moment_μB": 0, "film's_strain_energy_eV": 4.11, "atoms_within_3.6_Å_of_the_guest_xyz": "Se 1.44 -1.71 -0.76; Se 0.12 1.68 -1.71; Se -0.88 -0.54 2.21; Se -2.56 -0.45 -0.78; Se 2.00 1.97 0.91; As 0.18 3.28 0.11; Se -2.24 1.39 2.40"}, "hops": [{"top_eV": 0.75, "top_is": "the highest point of a pull or a band, as no saddle converged", "neighbours_at_the_top_Å": "Se 2.34, Se 2.41, Se 2.43, Se 2.66", "next_site_eV": 0.05, "neighbours_there_Å": "Se 2.42, Se 2.47, Se 2.48, Se 2.53, Se 2.72", "guest_moves_Å": 0.5, "film's_largest_move_Å": 2.0}, {"top_eV": 1.15, "neighbours_at_the_top_Å": "Se 2.36, Se 2.44, Se 2.45, Se 2.46", "next_site_eV": 0.33, "neighbours_there_Å": "Se 2.33, Se 2.35, Se 2.44, Se 2.45", "guest_moves_Å": 3.3, "film's_largest_move_Å": 2.3, "lesser_sites_passed": 3}, {"top_eV": 1.93, "top_is": "the highest point of a pull or a band, as no saddle converged", "neighbours_at_the_top_Å": "Se 2.34, Se 2.38, Se 2.48, As 2.58", "next_site_eV": 1.0, "neighbours_there_Å": "Se 2.37, Se 2.46, As 2.50, As 2.51", "guest_moves_Å": 3.5, "film's_largest_move_Å": 1.7, "lesser_sites_passed": 1}, {"top_eV": 1.32, "top_is": "the highest point of a pull or a band, as no saddle converged", "neighbours_at_the_top_Å": "Se 2.37, Se 2.42, As 2.45, As 2.72", "next_site_eV": 0.54, "neighbours_there_Å": "Se 2.35, Se 2.39, Se 2.41, Se 2.47", "guest_moves_Å": 3.0, "film's_largest_move_Å": 1.6, "lesser_sites_passed": 3}, {"top_eV": 1.0, "neighbours_at_the_top_Å": "Se 2.34, Se 2.37, Se 2.38, Se 2.82", "next_site_eV": 0.66, "neighbours_there_Å": "Se 2.39, Se 2.40, Se 2.40, Se 2.41", "guest_moves_Å": 1.6, "film's_largest_move_Å": 1.4}, {"top_eV": 1.93, "neighbours_at_the_top_Å": "Se 2.36, Se 2.40, Se 2.44, Se 2.71, Se 2.95", "next_site_eV": 1.78, "neighbours_there_Å": "Se 2.42, Se 2.43, Se 2.47, Se 2.59, Se 2.77", "guest_moves_Å": 2.9, "film's_largest_move_Å": 1.0, "lesser_sites_passed": 3}], "film's_bonds_changed_at_the_end": {"broken": {"As–Se": 9}, "made": {"As–Se": 9}}, "lasting_change_in_the_film_eV": 0.26}}, "cell 2": {"search": "202 pulls and 7 bands met 180 sites and 23 converged saddles, in 11,400 force calls, of which the last 4,243 gained little or nothing.", "barrier_eV": {"r²SCAN": 1.73, "r²SCAN+rVV10": 1.74, "PBEsol": 1.51, "HSE06": 1.68, "DD-PBE0": 1.64}, "r²SCAN": {"lowest_site": {"film's_bonds_changed": {"broken": {"As–Se": 6}, "made": {"As–Se": 4, "As–As": 1}}, "neighbours_Å": "Se 2.38, Se 2.38, Se 2.41, Se 2.47", "guest's_Bader_charge_e": 2.2, "cell's_moment_μB": 0, "film's_strain_energy_eV": 2.07, "atoms_within_3.6_Å_of_the_guest_xyz": "Se -1.88 1.38 0.47; Se 0.11 -2.14 -1.03; Se 1.56 0.66 -1.71; Se 1.49 0.18 1.97; As -2.41 -1.39 1.94; As -1.23 1.86 2.74; As 3.43 -0.59 0.66"}, "highest_top": {"distance_from_the_lowest_site_Å": 8.9, "film's_bonds_changed_since_then": {"broken": {"As–Se": 4}, "made": {"As–Se": 4}}, "neighbours_Å": "Se 2.40, Se 2.43, Se 2.46, Se 2.71, Se 2.79", "guest's_Bader_charge_e": 2.15, "cell's_moment_μB": 0, "film's_strain_energy_eV": 2.84, "atoms_within_3.6_Å_of_the_guest_xyz": "Se 1.87 0.11 1.50; Se -1.24 -1.32 1.62; Se -2.04 0.81 -1.10; Se 0.30 -2.19 -1.56; Se 0.08 2.78 0.22; As 2.32 2.39 1.06"}, "hops": [{"top_eV": 1.13, "neighbours_at_the_top_Å": "Se 2.34, Se 2.39, Se 2.47, Se 2.52", "next_site_eV": 0.23, "neighbours_there_Å": "Se 2.35, Se 2.38, Se 2.44, Se 2.50", "guest_moves_Å": 4.6, "film's_largest_move_Å": 1.1, "lesser_sites_passed": 7}, {"top_eV": 1.69, "neighbours_at_the_top_Å": "Se 2.35, Se 2.37, Se 2.38, Se 2.63", "next_site_eV": 1.04, "neighbours_there_Å": "Se 2.37, Se 2.39, Se 2.43, Se 2.48", "guest_moves_Å": 5.7, "film's_largest_move_Å": 1.8, "lesser_sites_passed": 7}, {"top_eV": 1.44, "neighbours_at_the_top_Å": "Se 2.36, Se 2.42, Se 2.45, Se 2.68, Se 2.99", "next_site_eV": 1.05, "neighbours_there_Å": "Se 2.38, Se 2.40, Se 2.43, Se 2.45", "guest_moves_Å": 1.2, "film's_largest_move_Å": 1.6}, {"top_eV": 1.73, "neighbours_at_the_top_Å": "Se 2.40, Se 2.43, Se 2.46, Se 2.71, Se 2.79", "next_site_eV": 1.13, "neighbours_there_Å": "Se 2.35, Se 2.45, Se 2.52, Se 2.52, As 2.64", "guest_moves_Å": 2.3, "film's_largest_move_Å": 1.2, "lesser_sites_passed": 1}, {"top_eV": 1.57, "neighbours_at_the_top_Å": "Se 2.35, Se 2.36, Se 2.41, As 2.70, Se 2.77", "next_site_eV": 1.0, "neighbours_there_Å": "Se 2.35, Se 2.36, Se 2.38, Se 2.46", "guest_moves_Å": 1.4, "film's_largest_move_Å": 1.5}, {"top_eV": 1.34, "neighbours_at_the_top_Å": "Se 2.35, Se 2.38, Se 2.47, Se 2.65, Se 2.80", "next_site_eV": 1.21, "neighbours_there_Å": "Se 2.34, Se 2.37, Se 2.42, Se 2.48", "guest_moves_Å": 1.3, "film's_largest_move_Å": 0.8}], "film's_bonds_changed_at_the_end": {"broken": {"As–Se": 7}, "made": {"As–Se": 5}}, "lasting_change_in_the_film_eV": -0.08}}}, "doubts": ["Some of these results are doubtful; see the notes after them."], "notes_on_the_results": {"doubts": ["At the lowest site in cell 1, the guest binds to or undoes a flaw of the cell's own (As with 4 bonds, Se with 3 bonds), which may hold some of the charge, and may be rarer in a real film.", "At the lowest site in cell 2, the guest binds to or undoes a flaw of the cell's own (Se with 1 bonds, Se with 3 bonds), which may hold some of the charge, and may be rarer in a real film."]}, "run_times": ["further relaxations at one charge, in r²SCAN at the searches' cutoff, in our DFT code, 2 runs (106 atoms): 132 to 153 s each on one H100.", "a stretch of the search for hops, in r²SCAN at the searches' cutoff, in our DFT code, 2 runs (106 atoms): 978 to 1,201 s each on one H100.", "single points in r²SCAN, with the search for lower states, in our DFT code, 8 runs (105 to 106 atoms): 308 to 2,431 s each on 8 vCPUs (AMD EPYC 9755, Intel Xeon 6975P-C, Intel Xeon Platinum 8375C).", "single points in r²SCAN, then r²SCAN+rVV10, then PBEsol, with the search for lower states, in our DFT code, 6 runs (106 atoms): 443 to 653 s each on 8 vCPUs (AMD EPYC 9755).", "single points in HSE06, then DD-PBE0, with the search for lower states, in our DFT code, 6 runs (106 atoms): 49 to 58 s each on one H100.", "relaxations of the film with the guest taken out, in r²SCAN at the searches' cutoff, in our DFT code, 2 runs (105 atoms): 610 to 700 s each on 4 vCPUs (AMD EPYC 9755)."]}